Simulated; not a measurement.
{"material": "amorphous B₂O₃ on GaAs", "family": "amorphous insulators on silicon, germanium and other cubic channels", "design": {"channel": "GaAs", "host": "B", "guest": null, "share": 0.1, "nitrogen": 0}, "what": "one periodic stack of amorphous B₂O₃ and GaAs(001), with two interfaces", "formula": "Ga48As40B66O111", "method": "A stack is periodic, with two abrupt interfaces on GaAs(001), and has no native oxide, interlayer, hydrogen or fixed charge. Both of the channel's faces end in Ga. The insulator has just enough extra anions to take the electrons of the faces' cut bonds. The insulator was melted and quenched between the faces by the learned potential PET-MAD, with every mass set to 25 u, under restraints that keep the channel whole, its back bonds free of anions, the anions apart and the film unpolarised. Then r²SCAN relaxed it for up to about eight steps at one k-point, with the channel's inner planes held, and lined up the two sides by the potentials at their atoms. The insulator's edges are medians over 6 cells of the glass alone, which PET-MAD quenched and r²SCAN relaxed. They are from PBE0 with 1/ε∞ of exact exchange, in one snapshot of PET-MAD's zero-point and 300 K vibrations. The channel's edges are HSE06's at r²SCAN's lattice, with the valence edge raised as spin–orbit coupling raises r²SCAN's. The code is our DFT code, but for the channel's lattice and spin–orbit shift and the glass's ε∞, which are VASP's.", "check_against_measurements": {"summary": "This method failed its check, against internal photoemission from one group on 12 channels and photoemission from seven groups on silicon. Between channels, a change in the insulator's conduction edge over the channel's valence edge was 0.68 eV off (root mean square), where 0.5 was allowed and predicting no change gives 0.70. A change of insulator was 0.69 eV off for electrons, against 0.64, and 0.87 for holes, against 0.92. Without silica, both were about twice as far off as predicting no change. Against internal photoemission, the conduction edges of insulators other than silica lay 0.5 eV too low on silicon, on average, and 0.5 eV too high on germanium. Barriers for holes were 0.7 eV too high on average, and Al₂O₃'s and HfO₂'s on silicon 0.9 to 2.3 eV too high. Nine of the alloy channels weren't compared, SiGe among them. The channel's gap, which the barrier for electrons subtracts, is unchecked, as are the density, the permittivity and the bonds.", "properties": {}}, "caveats": ["The potential feels no long-range field, and it sets where the ions near the interface end up, and so the interface's dipole. Melting eight pairs again in r²SCAN moved their mean barriers by up to 0.7 eV, and the standard errors leave that out.", "A stack has a gap if r²SCAN gives it over 0.3 eV at its one k-point. The others are averaged in, and the mean is unsound if they are the majority.", "By our own rule, a cell is partly crystallised if its cations' strongest Bragg peak is over half a perfect crystal's. Glassy ones have 0.15 to 0.4 of it, and some lie between.", "The hybrid's gaps of these glasses can miss those of real films by about 2 eV either way. Silica's is 9.9 eV against a measured 8.9 (Afanas'ev and Stesmans, 2000)."], "this_stack": {"electron_barrier_ev": 4.456, "hole_barrier_ev": 4.696, "r2scan_gap_at_one_k_point_ev": 1.851}, "mean_of_all_stacks": {"electron_barrier_ev": 3.927, "hole_barrier_ev": 5.225, "percent_with_a_gap": 100.0}, "partly_crystallised": false, "strongest_bragg_peak_of_the_cations": 0.14, "mean_atom_of_the_channel_faces": {"bonds_to_insulator_anions": 1.938, "bonds_to_insulator_cations": 0.0, "bonds_along_the_face": 0.0, "share_with_under_four_bonds": 0.125}, "largest_force_left_ev_angstrom": 0.116, "quench_ps": 13.8, "structure_from_learned_potential": {"lattice_angstrom": [[11.336, 0.0, 0.0], [0.0, 11.336, 0.0], [0.0, 0.0, 34.918]], "sites_fractional": [["Ga", 0.0301, 0.0346, 0.4052], ["Ga", 0.2497, 0.2591, 0.399], ["Ga", 0.037, 0.5413, 0.407], ["Ga", 0.2449, 0.7415, 0.4005], ["Ga", 0.4635, 0.9702, 0.4049], ["Ga", 0.7679, 0.2694, 0.4012], ["Ga", 0.4598, 0.4785, 0.405], ["Ga", 0.751, 0.7492, 0.4021], ["As", 0.1232, 0.387, 0.3636], ["As", 0.3779, 0.1252, 0.3652], ["As", 0.1233, 0.8822, 0.3654], ["As", 0.3721, 0.6199, 0.3607], ["As", 0.619, 0.3795, 0.3679], ["As", 0.8777, 0.1263, 0.3647], ["As", 0.6201, 0.8786, 0.3658], ["As", 0.8839, 0.6288, 0.3647], ["Ga", 0.0022, 0.2544, 0.3241], ["Ga", 0.2504, 0.0013, 0.3244], ["Ga", 0.9994, 0.7541, 0.3244], ["Ga", 0.2483, 0.4993, 0.3218], ["Ga", 0.5047, 0.2495, 0.3249], ["Ga", 0.7472, 0.9992, 0.3249], ["Ga", 0.5022, 0.7506, 0.3243], ["Ga", 0.7544, 0.5051, 0.3257], ["As", 0.125, 0.125, 0.2841], ["As", 0.375, 0.375, 0.2841], ["As", 0.125, 0.625, 0.2841], ["As", 0.375, 0.875, 0.2841], ["As", 0.625, 0.125, 0.2841], ["As", 0.875, 0.375, 0.2841], ["As", 0.625, 0.625, 0.2841], ["As", 0.875, 0.875, 0.2841], ["Ga", 0.0, 0.0, 0.2435], ["Ga", 0.25, 0.25, 0.2435], ["Ga", 0.0, 0.5, 0.2435], ["Ga", 0.25, 0.75, 0.2435], ["Ga", 0.5, 0.0, 0.2435], ["Ga", 0.75, 0.25, 0.2435], ["Ga", 0.5, 0.5, 0.2435], ["Ga", 0.75, 0.75, 0.2435], ["As", 0.125, 0.375, 0.2029], ["As", 0.375, 0.125, 0.2029], ["As", 0.125, 0.875, 0.2029], ["As", 0.375, 0.625, 0.2029], ["As", 0.625, 0.375, 0.2029], ["As", 0.875, 0.125, 0.2029], ["As", 0.625, 0.875, 0.2029], ["As", 0.875, 0.625, 0.2029], ["Ga", 0.0, 0.25, 0.1623], ["Ga", 0.25, 0.0, 0.1623], ["Ga", 0.0, 0.75, 0.1623], ["Ga", 0.25, 0.5, 0.1623], ["Ga", 0.5, 0.25, 0.1623], ["Ga", 0.75, 0.0, 0.1623], ["Ga", 0.5, 0.75, 0.1623], ["Ga", 0.75, 0.5, 0.1623], ["As", 0.125, 0.125, 0.1217], ["As", 0.375, 0.375, 0.1217], ["As", 0.125, 0.625, 0.1217], ["As", 0.375, 0.875, 0.1217], ["As", 0.625, 0.125, 0.1217], ["As", 0.875, 0.375, 0.1217], ["As", 0.625, 0.625, 0.1217], ["As", 0.875, 0.875, 0.1217], ["Ga", 0.0001, 0.9998, 0.0826], ["Ga", 0.2493, 0.2478, 0.0828], ["Ga", 0.9953, 0.5054, 0.0795], ["Ga", 0.2492, 0.7466, 0.0827], ["Ga", 0.5049, 1.0, 0.0818], ["Ga", 0.7498, 0.2485, 0.0803], ["Ga", 0.5086, 0.4978, 0.0804], ["Ga", 0.7485, 0.7481, 0.0783], ["As", 0.1236, 0.3718, 0.0408], ["As", 0.3804, 0.1288, 0.045], ["As", 0.1189, 0.867, 0.0455], ["As", 0.3776, 0.6289, 0.0404], ["As", 0.6333, 0.3758, 0.039], ["As", 0.8722, 0.1143, 0.0409], ["As", 0.6273, 0.884, 0.0368], ["As", 0.8763, 0.6284, 0.0351], ["Ga", 0.9873, 0.2492, 0.0039], ["Ga", 0.254, 0.9925, 0.0136], ["Ga", 0.9932, 0.7731, 0.9961], ["Ga", 0.2917, 0.4581, 0.0095], ["Ga", 0.488, 0.2631, 0.002], ["Ga", 0.7806, 0.9786, 0.9927], ["Ga", 0.4651, 0.7918, 0.0024], ["Ga", 0.7572, 0.4959, 0.9933], ["B", 0.8859, 0.4649, 0.532], ["O", 0.1173, 0.6827, 0.8959], ["O", 0.9473, 0.4626, 0.4416], ["O", 0.0402, 0.8871, 0.5644], ["B", 0.1539, 0.7397, 0.9279], ["B", 0.3226, 0.8887, 0.9408], ["O", 0.3895, 0.9505, 0.8578], ["B", 0.4141, 0.9653, 0.8196], ["B", 0.2779, 0.5188, 0.763], ["O", 0.6537, 0.6346, 0.4209], ["O", 0.3809, 0.9804, 0.9245], ["O", 0.0664, 0.8945, 0.6936], ["B", 0.9015, 0.5683, 0.8289], ["O", 0.1172, 0.0629, 0.7924], ["B", 0.5535, 0.6571, 0.441], ["O", 0.8456, 0.9511, 0.7804], ["B", 0.7098, 0.6653, 0.7019], ["O", 0.149, 0.1492, 0.4219], ["O", 0.784, 0.5517, 0.826], ["B", 0.11, 0.1038, 0.9524], ["O", 0.8073, 0.4921, 0.9422], ["O", 0.6678, 0.8107, 0.5704], ["O", 0.2704, 0.231, 0.5888], ["O", 0.3505, 0.4252, 0.7677], ["B", 0.5164, 0.2091, 0.8909], ["B", 0.5861, 0.5927, 0.6455], ["O", 0.9271, 0.3262, 0.7296], ["B", 0.6348, 0.1228, 0.9458], ["O", 0.4735, 0.965, 0.4616], ["B", 0.0941, 0.5437, 0.8029], ["B", 0.2627, 0.8589, 0.5071], ["O", 0.3884, 0.5765, 0.5314], ["B", 0.5229, 0.4123, 0.6113], ["O", 0.729, 0.3928, 0.7162], ["B", 0.325, 0.3201, 0.6093], ["B", 0.5454, 0.9883, 0.4938], ["O", 0.8911, 0.877, 0.9766], ["O", 0.853, 0.7084, 0.4683], ["B", 0.4549, 0.3691, 0.7689], ["B", 0.0954, 0.176, 0.4605], ["B", 0.8515, 0.6927, 0.6479], ["B", 0.9045, 0.6313, 0.4932], ["O", 0.1974, 0.8095, 0.6484], ["O", 0.0235, 0.6371, 0.5003], ["O", 0.8766, 0.2698, 0.6047], ["O", 0.0071, 0.4581, 0.5348], ["B", 0.0243, 0.0737, 0.6274], ["O", 0.1565, 0.0917, 0.9866], ["O", 0.2522, 0.8127, 0.9224], ["O", 0.9048, 0.1343, 0.7557], ["O", 0.8334, 0.5501, 0.5104], ["B", 0.2265, 0.0735, 0.5076], ["B", 0.598, 0.8003, 0.5387], ["B", 0.5605, 0.6378, 0.9588], ["B", 0.7221, 0.2349, 0.8077], ["O", 0.0069, 0.1664, 0.8833], ["O", 0.1789, 0.1683, 0.4905], ["B", 0.8536, 0.3759, 0.5895], ["B", 0.2658, 0.7269, 0.7409], ["B", 0.3243, 0.1341, 0.5738], ["B", 0.6036, 0.3629, 0.8527], ["O", 0.2936, 0.0823, 0.5403], ["O", 0.3544, 0.8516, 0.4219], ["O", 0.6047, 0.5448, 0.9709], ["B", 0.004, 0.0005, 0.5603], ["O", 0.8208, 0.3845, 0.5517], ["O", 0.4452, 0.3188, 0.6102], ["B", 0.0791, 0.068, 0.8859], ["O", 0.1303, 0.718, 0.5906], ["O", 0.7694, 0.1236, 0.8084], ["O", 0.7097, 0.6627, 0.741], ["B", 0.065, 0.8143, 0.723], ["O", 0.1517, 0.734, 0.7294], ["B", 0.9644, 0.5272, 0.6258], ["O", 0.0417, 0.2876, 0.4603], ["O", 0.5751, 0.281, 0.5317], ["B", 0.1791, 0.7114, 0.6264], ["O", 0.353, 0.3613, 0.429], ["B", 0.1305, 0.809, 0.5646], ["O", 0.9487, 0.626, 0.8601], ["B", 0.3717, 0.1827, 0.7954], ["O", 0.1629, 0.5075, 0.774], ["B", 0.582, 0.3968, 0.5427], ["B", 0.0765, 0.5411, 0.5173], ["O", 0.8813, 0.352, 0.9819], ["O", 0.9149, 0.3323, 0.9131], ["O", 0.9753, 0.1539, 0.6521], ["O", 0.5947, 0.4272, 0.5805], ["O", 0.4026, 0.068, 0.8003], ["O", 0.4692, 0.2508, 0.4718], ["O", 0.559, 0.6934, 0.527], ["B", 0.5171, 0.0713, 0.6089], ["O", 0.0728, 0.2546, 0.7699], ["O", 0.6889, 0.2841, 0.8413], ["O", 0.529, 0.4868, 0.6415], ["O", 0.3305, 0.8255, 0.7493], ["O", 0.4133, 0.0753, 0.593], ["B", 0.3958, 0.0241, 0.8882], ["O", 0.9574, 0.6332, 0.6441], ["O", 0.4573, 0.8692, 0.8014], ["O", 0.1033, 0.9958, 0.8569], ["B", 0.9661, 0.2378, 0.7522], ["O", 0.3399, 0.883, 0.9815], ["O", 0.8393, 0.3083, 0.6684], ["B", 0.5412, 0.2139, 0.5016], ["O", 0.2226, 0.8094, 0.5399], ["B", 0.9781, 0.2328, 0.9144], ["B", 0.6886, 0.7388, 0.6012], ["B", 0.8392, 0.0714, 0.7813], ["B", 0.4395, 0.8166, 0.767], ["O", 0.9663, 0.817, 0.7456], ["O", 0.5286, 0.756, 0.7503], ["O", 0.0668, 0.4638, 0.6238], ["B", 0.6658, 0.5557, 0.8216], ["O", 0.1325, 0.0414, 0.9203], ["O", 0.5768, 0.9017, 0.5181], ["O", 0.3186, 0.6194, 0.7464], ["O", 0.1044, 0.7219, 0.9625], ["O", 0.6113, 0.164, 0.9095], ["B", 0.3087, 0.5033, 0.5145], ["O", 0.0055, 0.0676, 0.4588], ["B", 0.8327, 0.3387, 0.7057], ["O", 0.5946, 0.4761, 0.8402], ["B", 0.8984, 0.2427, 0.6422], ["B", 0.4226, 0.8344, 0.4584], ["O", 0.5726, 0.4865, 0.5171], ["O", 0.1941, 0.531, 0.5175], ["B", 0.9757, 0.9995, 0.4904], ["O", 0.9867, 0.0727, 0.5904], ["O", 0.732, 0.0544, 0.9501], ["B", 0.0691, 0.6374, 0.8638], ["O", 0.6023, 0.6644, 0.6141], ["O", 0.8102, 0.7028, 0.6842], ["O", 0.1417, 0.5984, 0.8348], ["O", 0.4181, 0.1422, 0.8834], ["O", 0.0257, 0.1961, 0.9502], ["B", 0.3885, 0.3399, 0.4677], ["O", 0.5176, 0.3219, 0.8767], ["O", 0.1447, 0.6441, 0.4248], ["O", 0.5093, 0.7354, 0.9524], ["O", 0.4756, 0.5663, 0.4477], ["B", 0.665, 0.3665, 0.7481], ["O", 0.2576, 0.2204, 0.7961], ["O", 0.6086, 0.6385, 0.8002], ["B", 0.616, 0.6853, 0.7643], ["B", 0.0809, 0.9829, 0.8186], ["O", 0.842, 0.8667, 0.4262], ["O", 0.5815, 0.1005, 0.501], ["O", 0.6154, 0.6241, 0.6818], ["O", 0.0253, 0.8836, 0.8068], ["O", 0.9401, 0.8866, 0.4868], ["O", 0.8653, 0.4818, 0.6092], ["O", 0.5277, 0.7697, 0.4513], ["O", 0.9827, 0.0511, 0.5251], ["O", 0.6125, 0.0575, 0.6243], ["O", 0.5542, 0.4135, 0.7518], ["O", 0.9743, 0.5243, 0.801], ["O", 0.2177, 0.6047, 0.6394], ["O", 0.3779, 0.3625, 0.9811], ["O", 0.3434, 0.3993, 0.4973], ["B", 0.1822, 0.494, 0.6293], ["B", 0.1267, 0.9006, 0.66], ["B", 0.9421, 0.3452, 0.4496], ["O", 0.2149, 0.9625, 0.4922], ["B", 0.9452, 0.8842, 0.7766], ["B", 0.149, 0.1785, 0.7869], ["O", 0.4613, 0.2589, 0.786], ["O", 0.1136, 0.9984, 0.6376], ["O", 0.7149, 0.291, 0.7736], ["O", 0.8348, 0.2862, 0.4466], ["B", 0.5078, 0.5864, 0.5254], ["O", 0.7996, 0.7412, 0.6165], ["B", 0.8701, 0.3935, 0.9444], ["O", 0.2658, 0.4089, 0.6261], ["O", 0.3515, 0.802, 0.4892], ["O", 0.5639, 0.1501, 0.9758], ["B", 0.8809, 0.8231, 0.4599]]}, "structure_after_r2scan": {"lattice_angstrom": [[11.336, 0.0, 0.0], [0.0, 11.336, 0.0], [0.0, 0.0, 34.918]], "sites_fractional": [["Ga", 0.03, 0.0306, 0.4056], ["Ga", 0.2506, 0.2541, 0.3997], ["Ga", 0.0365, 0.5367, 0.4079], ["Ga", 0.2423, 0.7383, 0.4008], ["Ga", 0.4621, 0.9641, 0.4053], ["Ga", 0.7697, 0.267, 0.4009], ["Ga", 0.4599, 0.4737, 0.4063], ["Ga", 0.7515, 0.7429, 0.4034], ["As", 0.1253, 0.3845, 0.3644], ["As", 0.3784, 0.1212, 0.3656], ["As", 0.1226, 0.8799, 0.3655], ["As", 0.373, 0.6171, 0.362], ["As", 0.6189, 0.3772, 0.3685], ["As", 0.8784, 0.1229, 0.3647], ["As", 0.622, 0.8754, 0.3669], ["As", 0.8841, 0.6249, 0.3652], ["Ga", 0.0025, 0.2538, 0.3245], ["Ga", 0.2492, 0.9998, 0.3244], ["Ga", 0.9984, 0.7521, 0.3245], ["Ga", 0.2485, 0.4988, 0.3222], ["Ga", 0.5042, 0.2486, 0.3251], ["Ga", 0.7462, 0.9975, 0.3249], ["Ga", 0.5018, 0.7491, 0.3249], ["Ga", 0.7534, 0.5035, 0.326], ["As", 0.125, 0.125, 0.2841], ["As", 0.375, 0.375, 0.2841], ["As", 0.125, 0.625, 0.2841], ["As", 0.375, 0.875, 0.2841], ["As", 0.625, 0.125, 0.2841], ["As", 0.875, 0.375, 0.2841], ["As", 0.625, 0.625, 0.2841], ["As", 0.875, 0.875, 0.2841], ["Ga", 0.0, 0.0, 0.2435], ["Ga", 0.25, 0.25, 0.2435], ["Ga", 0.0, 0.5, 0.2435], ["Ga", 0.25, 0.75, 0.2435], ["Ga", 0.5, 0.0, 0.2435], ["Ga", 0.75, 0.25, 0.2435], ["Ga", 0.5, 0.5, 0.2435], ["Ga", 0.75, 0.75, 0.2435], ["As", 0.125, 0.375, 0.2029], ["As", 0.375, 0.125, 0.2029], ["As", 0.125, 0.875, 0.2029], ["As", 0.375, 0.625, 0.2029], ["As", 0.625, 0.375, 0.2029], ["As", 0.875, 0.125, 0.2029], ["As", 0.625, 0.875, 0.2029], ["As", 0.875, 0.625, 0.2029], ["Ga", 0.0, 0.25, 0.1623], ["Ga", 0.25, 0.0, 0.1623], ["Ga", 0.0, 0.75, 0.1623], ["Ga", 0.25, 0.5, 0.1623], ["Ga", 0.5, 0.25, 0.1623], ["Ga", 0.75, 0.0, 0.1623], ["Ga", 0.5, 0.75, 0.1623], ["Ga", 0.75, 0.5, 0.1623], ["As", 0.125, 0.125, 0.1217], ["As", 0.375, 0.375, 0.1217], ["As", 0.125, 0.625, 0.1217], ["As", 0.375, 0.875, 0.1217], ["As", 0.625, 0.125, 0.1217], ["As", 0.875, 0.375, 0.1217], ["As", 0.625, 0.625, 0.1217], ["As", 0.875, 0.875, 0.1217], ["Ga", 0.9993, 0.0008, 0.0828], ["Ga", 0.2479, 0.2491, 0.0826], ["Ga", 0.9948, 0.506, 0.0798], ["Ga", 0.249, 0.747, 0.0827], ["Ga", 0.5048, 1.0, 0.0818], ["Ga", 0.7496, 0.2489, 0.0806], ["Ga", 0.5066, 0.4998, 0.0805], ["Ga", 0.7475, 0.7498, 0.0782], ["As", 0.1222, 0.374, 0.0404], ["As", 0.3786, 0.1283, 0.0451], ["As", 0.1176, 0.8674, 0.0458], ["As", 0.3773, 0.631, 0.0399], ["As", 0.6306, 0.3756, 0.0398], ["As", 0.8711, 0.1154, 0.0411], ["As", 0.6274, 0.886, 0.0363], ["As", 0.8756, 0.6294, 0.0357], ["Ga", 0.9832, 0.2531, 0.0043], ["Ga", 0.2511, 0.9931, 0.0135], ["Ga", 0.9911, 0.7746, 0.9969], ["Ga", 0.2907, 0.461, 0.009], ["Ga", 0.486, 0.2625, 0.0029], ["Ga", 0.7804, 0.9819, 0.9924], ["Ga", 0.4645, 0.7945, 0.0021], ["Ga", 0.7547, 0.4967, 0.9954], ["B", 0.9002, 0.4437, 0.5392], ["O", 0.0591, 0.7607, 0.8999], ["O", 0.9553, 0.4516, 0.4428], ["O", 0.0465, 0.8734, 0.5639], ["B", 0.1379, 0.7739, 0.9292], ["B", 0.3247, 0.8953, 0.9406], ["O", 0.4274, 0.9639, 0.8591], ["B", 0.4134, 0.9915, 0.8214], ["B", 0.2614, 0.5261, 0.7853], ["O", 0.6587, 0.6271, 0.4231], ["O", 0.3963, 0.979, 0.9256], ["O", 0.027, 0.864, 0.7051], ["B", 0.8704, 0.6112, 0.8323], ["O", 0.0928, 0.0767, 0.7875], ["B", 0.5557, 0.6507, 0.4415], ["O", 0.8343, 0.9684, 0.7994], ["B", 0.6637, 0.6363, 0.7008], ["O", 0.1459, 0.1465, 0.4222], ["O", 0.7554, 0.599, 0.8238], ["B", 0.1196, 0.1203, 0.9519], ["O", 0.81, 0.5042, 0.9444], ["O", 0.6426, 0.7998, 0.5735], ["O", 0.2628, 0.1894, 0.5919], ["O", 0.3438, 0.4406, 0.7897], ["B", 0.529, 0.2311, 0.8954], ["B", 0.545, 0.5764, 0.6438], ["O", 0.8777, 0.3057, 0.7214], ["B", 0.6441, 0.1394, 0.9484], ["O", 0.4723, 0.9576, 0.4623], ["B", 0.0698, 0.5627, 0.8187], ["B", 0.2652, 0.8427, 0.5088], ["O", 0.4075, 0.5653, 0.532], ["B", 0.499, 0.405, 0.6042], ["O", 0.6771, 0.3686, 0.7129], ["B", 0.3017, 0.2964, 0.606], ["B", 0.5493, 0.9778, 0.493], ["O", 0.8893, 0.8782, 0.9773], ["O", 0.8852, 0.6814, 0.4711], ["B", 0.4358, 0.3756, 0.7777], ["B", 0.0975, 0.1656, 0.4619], ["B", 0.8189, 0.6516, 0.6482], ["B", 0.9319, 0.6026, 0.4964], ["O", 0.1393, 0.7559, 0.6605], ["O", 0.0503, 0.6035, 0.5056], ["O", 0.8261, 0.2233, 0.6058], ["O", 0.0187, 0.4425, 0.548], ["B", 0.9774, 0.026, 0.63], ["O", 0.1535, 0.0936, 0.9868], ["O", 0.2431, 0.8337, 0.9209], ["O", 0.8715, 0.1332, 0.76], ["O", 0.8563, 0.525, 0.5141], ["B", 0.2319, 0.0565, 0.5072], ["B", 0.597, 0.7883, 0.5374], ["B", 0.5597, 0.6367, 0.9595], ["B", 0.7072, 0.2591, 0.8109], ["O", 0.0243, 0.1939, 0.8828], ["O", 0.1862, 0.1523, 0.4903], ["B", 0.8309, 0.336, 0.594], ["B", 0.2348, 0.7334, 0.7603], ["B", 0.3336, 0.1129, 0.5723], ["B", 0.5943, 0.3966, 0.8563], ["O", 0.3078, 0.0657, 0.5379], ["O", 0.3506, 0.8491, 0.4226], ["O", 0.601, 0.5433, 0.9725], ["B", 0.0056, 0.9853, 0.5609], ["O", 0.8281, 0.362, 0.5555], ["O", 0.4139, 0.3247, 0.5946], ["B", 0.1045, 0.1018, 0.8841], ["O", 0.1305, 0.7066, 0.5932], ["O", 0.7581, 0.1515, 0.8177], ["O", 0.661, 0.6517, 0.7394], ["B", 0.0294, 0.8054, 0.7391], ["O", 0.1184, 0.734, 0.7512], ["B", 0.9375, 0.4858, 0.6318], ["O", 0.0418, 0.2756, 0.4653], ["O", 0.5908, 0.2674, 0.531], ["B", 0.1499, 0.6787, 0.6304], ["O", 0.3572, 0.3525, 0.4303], ["B", 0.1354, 0.7945, 0.5665], ["O", 0.9074, 0.691, 0.8595], ["B", 0.34, 0.1888, 0.7919], ["O", 0.1499, 0.5027, 0.7977], ["B", 0.592, 0.3833, 0.5414], ["B", 0.0952, 0.5159, 0.5287], ["O", 0.874, 0.3536, 0.9823], ["O", 0.9235, 0.3507, 0.9142], ["O", 0.9043, 0.0909, 0.6533], ["O", 0.592, 0.4145, 0.5798], ["O", 0.3467, 0.0849, 0.8105], ["O", 0.4742, 0.242, 0.4731], ["O", 0.5795, 0.6793, 0.5222], ["B", 0.5253, 0.0765, 0.6111], ["O", 0.045, 0.2527, 0.7552], ["O", 0.684, 0.3314, 0.8407], ["O", 0.4932, 0.4699, 0.6369], ["O", 0.2977, 0.8363, 0.7631], ["O", 0.4367, 0.0676, 0.5878], ["B", 0.4207, 0.0316, 0.8912], ["O", 0.9291, 0.6007, 0.6431], ["O", 0.4632, 0.9182, 0.795], ["O", 0.1365, 0.0401, 0.8534], ["B", 0.9297, 0.2294, 0.746], ["O", 0.3378, 0.8835, 0.9812], ["O", 0.7633, 0.2403, 0.6691], ["B", 0.5506, 0.2021, 0.5012], ["O", 0.2307, 0.7929, 0.5425], ["B", 0.9895, 0.2529, 0.9148], ["B", 0.6593, 0.7205, 0.6025], ["B", 0.8208, 0.0855, 0.7918], ["B", 0.4181, 0.8404, 0.7695], ["O", 0.932, 0.8231, 0.7621], ["O", 0.4935, 0.7706, 0.7493], ["O", 0.0397, 0.4229, 0.6325], ["B", 0.6371, 0.5894, 0.8238], ["O", 0.157, 0.0733, 0.9185], ["O", 0.5821, 0.8899, 0.5167], ["O", 0.292, 0.6306, 0.7688], ["O", 0.1129, 0.7342, 0.9647], ["O", 0.6284, 0.2058, 0.9154], ["B", 0.3225, 0.4888, 0.5202], ["O", 0.0093, 0.0546, 0.4597], ["B", 0.7736, 0.3021, 0.7017], ["O", 0.5789, 0.5129, 0.848], ["B", 0.8308, 0.1826, 0.6429], ["B", 0.4215, 0.8273, 0.4581], ["O", 0.5884, 0.4717, 0.5154], ["O", 0.212, 0.5016, 0.5342], ["B", 0.9833, 0.9846, 0.4914], ["O", 0.9789, 0.0515, 0.5918], ["O", 0.7396, 0.068, 0.9508], ["B", 0.0254, 0.6987, 0.869], ["O", 0.5674, 0.6509, 0.6136], ["O", 0.7724, 0.6425, 0.6838], ["O", 0.1073, 0.6376, 0.8474], ["O", 0.4408, 0.1502, 0.8899], ["O", 0.0324, 0.2101, 0.9504], ["B", 0.3937, 0.3312, 0.4688], ["O", 0.5149, 0.3413, 0.8795], ["O", 0.1416, 0.6425, 0.4254], ["O", 0.5109, 0.7355, 0.9529], ["O", 0.4793, 0.5594, 0.4492], ["B", 0.6307, 0.3609, 0.7487], ["O", 0.2363, 0.2284, 0.7768], ["O", 0.5687, 0.6577, 0.8005], ["B", 0.575, 0.693, 0.7632], ["B", 0.0866, 0.0089, 0.8193], ["O", 0.8431, 0.8456, 0.4319], ["O", 0.5904, 0.0886, 0.4996], ["O", 0.5647, 0.6082, 0.6809], ["O", 0.0259, 0.9059, 0.8167], ["O", 0.9541, 0.8694, 0.4888], ["O", 0.8381, 0.431, 0.619], ["O", 0.5259, 0.7644, 0.449], ["O", 0.9884, 0.0385, 0.526], ["O", 0.6088, 0.0771, 0.6331], ["O", 0.5286, 0.4204, 0.7575], ["O", 0.9517, 0.5443, 0.8126], ["O", 0.1915, 0.5676, 0.6384], ["O", 0.3768, 0.3627, 0.9818], ["O", 0.3467, 0.3923, 0.4976], ["B", 0.1559, 0.4549, 0.6328], ["B", 0.0727, 0.853, 0.6692], ["B", 0.9466, 0.3346, 0.4511], ["O", 0.2119, 0.9442, 0.4943], ["B", 0.9297, 0.8987, 0.792], ["B", 0.125, 0.1853, 0.7741], ["O", 0.4386, 0.2571, 0.7874], ["O", 0.0515, 0.9388, 0.6427], ["O", 0.6866, 0.289, 0.7739], ["O", 0.8399, 0.2768, 0.4459], ["B", 0.5251, 0.5731, 0.5228], ["O", 0.7694, 0.7121, 0.6184], ["B", 0.8708, 0.4041, 0.9456], ["O", 0.2362, 0.3659, 0.6287], ["O", 0.3548, 0.7905, 0.4898], ["O", 0.5658, 0.1488, 0.9777], ["B", 0.8956, 0.7992, 0.4633]]}, "definitions": "The barrier for holes is the channel's valence edge less the insulator's, and that for electrons is the insulator's conduction edge less the channel's. By our own rule, the glass's valence edge passes over one filled level for every 20 anions, which in oxides usually puts it 0.2 to 0.7 eV under the highest, and with nitrogen can put it further. Its conduction edge passes over up to as many empty levels that are spread over fewer than ten atoms.", "run_times": ["r²SCAN and HSE06 on the channel's crystal in our DFT code (8 atoms): 46 s on 16 vCPUs (Intel Xeon).", "melt, quench and vibrations of the glass with PET-MAD, 6 runs (130 atoms): 1,594 to 1,760 s each on 4 vCPUs (Intel Xeon).", "r²SCAN relaxation of the glass in our DFT code, 6 runs (130 atoms): 505 to 1,236 s each on 16 vCPUs (AMD EPYC, Intel Xeon).", "levels of the glass in our DFT code, once with HSE06 and twice with dielectric-dependent PBE0, 6 runs (130 atoms): 222 to 370 s each on 16 vCPUs (AMD EPYC, Intel Xeon).", "melt and quench of the insulator on the channel with PET-MAD, 9 runs (265 atoms): 670 to 4,117 s each on 16 vCPUs (AMD EPYC, Intel Xeon).", "r²SCAN relaxation of the stack in our DFT code, 9 runs (265 atoms): 234 to 648 s each on 16 vCPUs (AMD EPYC, Intel Xeon).", "melt and quench of the insulator on the channel with PET-MAD, with no result as it passed its time limit: 21,604 s on 16 vCPUs (AMD EPYC)."]}